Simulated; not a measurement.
{"formula": "C13H10Cl2N2O", "space_group": "P-1", "property": "effective masses", "method": {"name": "r²SCAN+rVV10 without spin–orbit coupling or phonons, as the bare bands' conductivity masses, averaged over each edge's carriers at 300 K", "program": "The DFT code and BoltzTraP2 26.3.1"}, "notes": ["A carrier's mass is the harmonic mean over directions.", "The distance to the next band is the least at one k-point, among the states within 0.1 eV of the edge.", "Coordinates of k are in the reciprocal axes of the conventional cell.", "The remaining notes are on the crystal's structure and ground state.", "In a crystal of molecules, the gap in r²SCAN+rVV10 was typically 35 to 45% narrower than by G₀W₀ in our tests."], "caution": "Some of these results are doubtful; see the notes after them.", "values": {"electron_mass_mₑ": 11, "electron_masses_by_direction_mₑ": {"at 15° from [101]": 5.1, "at 20° from [1−1−1]": 21, "at 21° from b": 38}, "electron_density_of_states_mass_mₑ": 11, "effective_density_of_conduction_states_at_300_K_per_cm3": 9.1e+20, "conduction_bottom_at": "near k = (0.06, −0.27, 0.53)", "distance_to_the_next_conduction_band_eV": 0.27, "hole_mass_mₑ": 9.5, "hole_masses_by_direction_mₑ": {"at 10° from a": 4.2, "at 16° from [111]": 20, "at 10° from [01−1]": 34}, "hole_density_of_states_mass_mₑ": 11, "effective_density_of_valence_states_at_300_K_per_cm3": 8.6e+20, "valence_top_at": "zone-boundary point k = (0.5, 0, 0)", "distance_to_the_next_valence_band_eV": 0.0}, "structure": {"cell": {"a": 6.872, "b": 7.773, "c": 11.841, "alpha": 105.56, "beta": 101.89, "gamma": 96.76}, "sites": [["C", "2i", 0.0567, 0.3204, 0.3144], ["C", "2i", 0.0594, 0.1372, 0.2562], ["C", "2i", 0.1152, 0.6057, 0.7151], ["C", "2i", 0.2348, 0.4267, 0.4057], ["C", "2i", 0.2714, 0.7548, 0.9367], ["C", "2i", 0.2973, 0.6239, 0.1873], ["C", "2i", 0.3113, 0.6975, 0.8104], ["C", "2i", 0.3175, 0.3961, 0.7006], ["C", "2i", 0.3757, 0.4671, 0.1472], ["C", "2i", 0.393, 0.2401, 0.6594], ["C", "2i", 0.4148, 0.8601, 0.7801], ["C", "2i", 0.4117, 0.7682, 0.2839], ["C", "2i", 0.4325, 0.5459, 0.7949], ["H", "2i", 0.01, 0.3541, 0.5911], ["H", "2i", 0.1466, 0.6347, 0.1433], ["H", "2i", 0.1796, 0.8606, 0.9448], ["H", "2i", 0.1928, 0.639, 0.955], ["H", "2i", 0.3285, 0.9698, 0.7931], ["H", "2i", 0.3643, 0.3565, 0.4204], ["H", "2i", 0.348, 0.8878, 0.3145], ["H", "2i", 0.4147, 0.8067, 1.0046], ["H", "2i", 0.4261, 0.8205, 0.6863], ["H", "2i", 0.4338, 0.0901, 0.1603], ["O", "2i", 0.2481, 0.5861, 0.4658], ["N", "2i", 0.0645, 0.9862, 0.2109], ["N", "2i", 0.1281, 0.4354, 0.659], ["Cl", "2i", 0.2286, 0.2934, 0.0229], ["Cl", "2i", 0.2478, 0.0628, 0.5388]], "relaxed_in": "r²SCAN+rVV10", "starting_structure": "a measured one from the Crystallography Open Database"}, "ground_state": {"method": "r²SCAN+rVV10", "program": "dft", "energy_above_hull_meV_per_atom": 327, "magnetic_order": "none"}, "notes_on_the_results": {"notes": ["HSE06 puts the conduction bottom at zone-boundary point k = (0, 0.5, −0.5), so the electrons' masses may differ from these.", "The remaining notes are on the crystal's structure and ground state.", "Its volume ends 7% smaller than in the measured structure from which it began. The calculation leaves out thermal and zero-point expansion."], "on_the_method": {"known_error": "We have no test on crystals of molecules or on bands as narrow as its electrons' and holes', whose masses depend strongly on the functional, and whose real carriers often hop as small polarons."}}, "run_times": {"this_property": ["r²SCAN+rVV10 single point with band energies, 5 runs (56 atoms, 24 k-points): from 14 s (bands at 1 k-point) to 80 s (bands at 300 k-points) on 16 vCPUs (Intel Xeon), summing to 4.0 min.", "BoltzTraP2, band interpolation and Boltzmann transport (56 atoms, 5 bands, 321 irreducible k-points): 2 s on 4 vCPUs (AMD EPYC).", "Together these used 63 vCPU-minutes."]}}